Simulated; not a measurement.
{"title": "He dissolved in Ir, between its sites and at its vacancies", "series": ["He in elemental metals, at vacancies", "He in elemental metals, between the sites", "Light impurities in Ir, at vacancies", "Light impurities in Ir, between the sites"], "method": "Plane-wave PAW DFT in VASP 6.6.1, in a neutral periodic cell of the ideal crystal, of fixed size, with no spin–orbit coupling. The supercells have no spin, though PBEsol tested the guest's main structures for a moment. The learned potentials PET-MAD-S 1.6 and PET-OMAD-S 1.0 proposed structures and shaped the optimiser's steps, and give none of the values. r²SCAN relaxed them with quicker settings: a coarse 2×2×2 k-mesh, a smearing of 0.2 eV, a cutoff of 400 eV, and softer PAW datasets, some with fewer semicore shells. Those also gave the guest's force constants, by central differences with the host held still. Its final energies are single points at 500 eV, with the recommended or harder datasets, on a 5×5×5 mesh in the coarse mesh's density (Harris's energy), extrapolated from a smearing of 0.1 eV to none. For those each structure was given any symmetry that it had within 0.1 Å, and stretched to those datasets' lattice, which was relaxed at 800 eV. r²SCAN+rVV10, PBEsol and RPBE gave single points at those structures on the coarse mesh, stretched to each one's own lattice (for r²SCAN+rVV10 only to first order, by the pressure), and take r²SCAN's correction for the mesh and its force constants. Each relaxed its own gases and elements.", "search": "Each potential relaxed the guest from starts all over the crystal and within 2.8 Å of each vacancy, and shook the lowest forms. r²SCAN screened the unlike low ones by single points, and relaxed the likeliest. A lower form can be missed, and the guest meets no other defect or guest. Twenty random cases were searched again, harder and from another seed but with the same potentials. They gave no lower interstitial, and one trap that was 0.04 eV lower. ", "definitions": "A solution energy is that of putting one guest atom in the crystal, in the lowest form found, and is positive where that costs energy. It's static unless it has the zero-point energies, of the guest and the gas alone. At a vacancy the guest may take the empty site or lie beside it, and the removed atom joins the host. A binding energy is that gained when an interstitial guest meets a vacancy that is already there. A solubility is the guests per host atom in equilibrium with 1 bar of each named gas, for an ideal gas and guests that don't meet. Above about −2 it only says how far the guest's activity must fall for the solution to be dilute, and any compound that the guest forms with the host would cap it. Values at a temperature count the guest's own harmonic vibrations and its equivalent places, but not the host's vibrations, expansion, melting or changes of phase, which can be worth a decade or two. A relaxation volume is the defect's swelling of the crystal at a fixed shape: the rise in the cell's pressure times its volume, over the bulk modulus for an even scaling of the perfect crystal. A free crystal's can differ much where the crystal is anisotropic or its atoms shift under pressure, and a small one even in sign. The strain energy is roughly what the even swelling would release, and hasn't been taken off.", "known_errors": "The main method was set against measurements of helium in metals, few of which are the metals of chips: 3 vacancies' binding or dissociation energies were off by 18% on average (0.52 eV, at worst 0.86, and 3 too high), and their changes between hosts by 21%, with the right sign in 3 of the 3 large ones. That had too few cases for a verdict. Any other quantity here is unchecked. In tests, a still finer mesh moved solution and binding energies by up to 0.07 eV (6%) in eight cases, harder datasets at 600 eV by up to 0.04 eV (1%) in six, and a self-consistent density moved five solution energies by up to 0.03 eV (1%). Seventeen metals' vacancies were within 3% of a second program's. The fine mesh's own correction can be 0.6 eV (20 to 60%), so the other methods, which borrow it, aren't wholly independent. The cell's size wasn't tested. Relaxation volumes come from the coarse mesh, and were up to 12% off for five interstitials, and probably about 20% for copper's vacancy, though one doubtful test gave 50%.", "host": {"name": "Ir", "structure": "face-centred cubic", "space_group": "Fm-3m (225)", "r²SCAN lattice constants, Å": [3.853, 3.853, 3.853], "r²SCAN bulk modulus, under a uniform stretch with no relaxation, GPa": 378, "supercell": "108 sites, about 12 Å or more from their images"}, "forms": {"as an interstitial": {"solution energy, eV": {"from He gas": {"static": {"r²SCAN": 6.65, "r²SCAN+rVV10": 6.69, "PBEsol": 6.53, "RPBE": 6.62}, "with zero-point energies": {"r²SCAN": 6.76, "r²SCAN+rVV10": 6.8, "PBEsol": 6.64, "RPBE": 6.73}}}, "agreement": "r²SCAN, r²SCAN+rVV10, PBEsol and RPBE put the static solution energy from He gas from 6.53 to 6.69 eV, a spread of 2% of r²SCAN's value.", "log₁₀ of the solubility in this form": {"under He": {"100 °C": {"r²SCAN": -95.7, "r²SCAN+rVV10": -96.2, "PBEsol": -94.1, "RPBE": -95.3}, "400 °C": {"r²SCAN": -55.3, "r²SCAN+rVV10": -55.5, "PBEsol": -54.4, "RPBE": -55.0}, "800 °C": {"r²SCAN": -36.5, "r²SCAN+rVV10": -36.7, "PBEsol": -36.0, "RPBE": -36.4}}}, "r²SCAN's lowest form": {"form": "The guest lies 1.51 Å from the nearest site, which is one of Ir.", "guest's nearest atoms' distances, Å": {"Ir": [1.75, 1.75, 2.12, 2.24]}, "guest's Bader charge, e": -0.09, "guest's Bader volume, Å³": 2.8, "quanta of the guest's vibrations, meV": [55, 69, 98], "relaxation volume, Å³": 7.6, "strain energy of the fixed cell, eV": 0.04, "atoms around the guest (x y z from it, Å)": "Ir 1.64 -0.62 -0.09; Ir -0.62 1.64 -0.09; Ir -0.54 -0.54 1.98; Ir -0.53 -0.53 -2.11; Ir -2.45 -0.50 -0.08; Ir -0.50 -2.45 -0.08; Ir 1.42 1.42 1.85; Ir 1.42 1.42 -2.00; Ir -2.44 1.43 1.86; Ir 1.43 -2.44 1.86; Ir -2.45 1.43 -2.02; Ir 1.43 -2.45 -2.02"}, "other low forms": [{"static energy over that form, eV": {"r²SCAN": 0.03, "r²SCAN+rVV10": 0.02, "PBEsol": 0.02, "RPBE": 0.03}, "in r²SCAN": {"form": "The guest lies 1.62 Å from the nearest site, which is one of Ir.", "guest's nearest atoms' distances, Å": {"Ir": [1.83, 1.83, 1.83]}, "guest's Bader charge, e": -0.09, "guest's Bader volume, Å³": 2.8, "quanta of the guest's vibrations, meV": [63, 63, 66], "relaxation volume, Å³": 7.5, "strain energy of the fixed cell, eV": 0.04, "atoms around the guest (x y z from it, Å)": "Ir 0.48 0.48 1.70; Ir 0.48 -1.70 -0.48; Ir -1.70 0.48 -0.48; Ir 0.41 0.41 -2.38; Ir 2.38 0.41 -0.41; Ir 0.41 2.38 -0.41; Ir -1.51 -1.51 1.51; Ir -1.52 -1.52 -2.35; Ir 2.35 -1.52 1.52; Ir -1.52 2.35 1.52"}}]}, "at a vacancy": {"lone vacancy's formation energy, eV": {"r²SCAN": 1.64, "r²SCAN+rVV10": 1.8, "PBEsol": 1.82, "RPBE": 1.46}, "solution energy, with the making of the vacancy, eV": {"from He gas": {"static": {"r²SCAN": 3.2, "r²SCAN+rVV10": 3.32, "PBEsol": 3.34, "RPBE": 3.17}, "with zero-point energies": {"r²SCAN": 3.3, "r²SCAN+rVV10": 3.42, "PBEsol": 3.43, "RPBE": 3.27}}}, "binding energy, eV": {"static": {"r²SCAN": 5.09, "r²SCAN+rVV10": 5.18, "PBEsol": 5.02, "RPBE": 4.9}, "with zero-point energies": {"r²SCAN": 5.1, "r²SCAN+rVV10": 5.19, "PBEsol": 5.03, "RPBE": 4.92}}, "agreement": "r²SCAN, r²SCAN+rVV10, PBEsol and RPBE put the static binding energy from 4.90 to 5.18 eV, a spread of 6% of r²SCAN's value.", "log₁₀ of the vacancies per host atom that would trap half of the guests": {"100 °C": {"r²SCAN": -67.7, "r²SCAN+rVV10": -68.8, "PBEsol": -66.7, "RPBE": -65.2}, "400 °C": {"r²SCAN": -37.0, "r²SCAN+rVV10": -37.6, "PBEsol": -36.4, "RPBE": -35.6}, "800 °C": {"r²SCAN": -22.7, "r²SCAN+rVV10": -23.1, "PBEsol": -22.4, "RPBE": -21.8}}, "log₁₀ of the solubility in this form, with vacancies in equilibrium": {"under He": {"100 °C": {"r²SCAN": -50.1, "r²SCAN+rVV10": -51.7, "PBEsol": -52.0, "RPBE": -49.8}, "400 °C": {"r²SCAN": -30.6, "r²SCAN+rVV10": -31.5, "PBEsol": -31.6, "RPBE": -30.4}, "800 °C": {"r²SCAN": -21.5, "r²SCAN+rVV10": -22.1, "PBEsol": -22.1, "RPBE": -21.4}}}, "in r²SCAN": {"form": "The guest is on a site of Ir, 0.0 Å from its centre.", "guest's nearest atoms' distances, Å": {"Ir": [2.71, 2.71, 2.71, 2.71, 2.71, 2.71, 2.71, 2.71, 2.71, 2.71, 2.71, 2.71]}, "guest's Bader charge, e": -0.09, "guest's Bader volume, Å³": 4.8, "quanta of the guest's vibrations, meV": [66, 66, 66], "relaxation volume, Å³": -2.6, "strain energy of the fixed cell, eV": 0.01, "atoms around the guest (x y z from it, Å)": "Ir -1.92 -1.92 0.00; Ir -1.92 1.92 0.00; Ir 1.92 -1.92 0.00; Ir 1.92 1.92 0.00; Ir 0.00 -1.92 -1.92; Ir 0.00 1.92 -1.92; Ir -1.92 0.00 -1.92; Ir 1.92 0.00 -1.92; Ir 0.00 -1.92 1.92; Ir 0.00 1.92 1.92; Ir -1.92 0.00 1.92; Ir 1.92 0.00 1.92"}}}, "run_times": ["a perfect crystal, relaxed in r²SCAN in VASP, 3 runs (1 atoms): 59 to 123 s each on 32 vCPUs (AMD EPYC, Intel Xeon).", "a perfect crystal, relaxed in PBEsol in VASP, 2 runs (1 atoms): 42 to 45 s each on 32 vCPUs (AMD EPYC).", "a perfect crystal, relaxed in RPBE in VASP, 2 runs (1 atoms): 52 to 57 s each on 32 vCPUs (AMD EPYC).", "a perfect crystal, relaxed in r²SCAN+rVV10 in VASP, 2 runs (1 atoms): 91 to 92 s each on 32 vCPUs (AMD EPYC).", "a reference gas, relaxed in r²SCAN in VASP, with its vibrations (1 atoms): 48 s on 16 vCPUs (AMD EPYC).", "a reference gas, relaxed in PBEsol in VASP, with its vibrations (1 atoms): 33 s on 16 vCPUs (AMD EPYC).", "a reference gas, relaxed in RPBE in VASP, with its vibrations (1 atoms): 43 s on 16 vCPUs (AMD EPYC).", "a reference gas, relaxed in r²SCAN+rVV10 in VASP, with its vibrations (1 atoms): 65 s on 16 vCPUs (AMD EPYC).", "single points in r²SCAN and r²SCAN+rVV10 in VASP, with Bader charges by critic2, and r²SCAN's levels on the fine mesh, 7 runs (107 to 109 atoms): 1,970 to 5,248 s each on 32 vCPUs (AMD EPYC, Intel Xeon).", "a PBEsol single point in VASP, on the coarse mesh, 7 runs (107 to 109 atoms): 526 to 839 s each on 16 vCPUs (AMD EPYC, Intel Xeon).", "a RPBE single point in VASP, on the coarse mesh, 7 runs (107 to 109 atoms): 697 to 1,221 s each on 16 vCPUs (AMD EPYC, Intel Xeon).", "a search for forms and paths with the learned potential PET-MAD-S 1.6, which only proposes structures (109 atoms): 1,728 s on 8 vCPUs (AMD EPYC).", "a search for forms and paths with the learned potential PET-OMAD-S 1.0, which only proposes structures (109 atoms): 541 s on 8 vCPUs (AMD EPYC).", "the choice of the next runs, with any further paths from the learned potential PET-MAD-S 1.6, 9 runs: 2 to 168 s each on 4 vCPUs (AMD EPYC, Intel Xeon).", "a r²SCAN single point in VASP, to screen a proposed structure, 13 runs (109 atoms): 668 to 1,620 s each on 16 vCPUs (AMD EPYC, Intel Xeon).", "a r²SCAN relaxation in VASP, with the guest's force constants, 4 runs (108 to 109 atoms): 3,092 to 8,572 s each on 32 vCPUs (AMD EPYC, Intel Xeon).", "a r²SCAN search for a saddle in VASP, with the guest's force constants and a descent to its ends, 6 runs (109 atoms): 2,476 to 10,011 s each on 32 vCPUs (AMD EPYC, Intel Xeon).", "PBEsol single points in VASP, with and without spin, 3 runs (108 to 109 atoms): 1,965 to 2,249 s each on 16 vCPUs (AMD EPYC, Intel Xeon).", "a search for single sites' forms with the learned potential PET-MAD-S 1.6, which only proposes structures (107 atoms): 290 s on 4 vCPUs (AMD EPYC).", "a search for single sites' forms with the learned potential PET-OMat-S 1.0, which only proposes structures (107 atoms): 127 s on 4 vCPUs (AMD EPYC).", "a r²SCAN relaxation in VASP (107 atoms): 1,349 s on 32 vCPUs (AMD EPYC).", "a search for the guest's forms at a vacancy with the learned potential PET-MAD-S 1.6, which only proposes structures (108 atoms): 344 s on 8 vCPUs (AMD EPYC).", "a search for the guest's forms at a vacancy with the learned potential PET-OMAD-S 1.0, which only proposes structures (108 atoms): 115 s on 8 vCPUs (AMD EPYC)."]}